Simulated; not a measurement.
{"formula": "Cs3Au2I7", "space_group": "I4/mmm", "property": "optical response and colour of a metal", "method": {"name": "r²SCAN+rVV10", "program": "dft", "known_error": "In our tests on 21 metals, its reflectance near 633 nm missed the measured one by 4 percentage points in the median, but by 19 to 28 in copper, TiN and AuAl₂, and in an earlier test by 38 in VN."}, "notes": ["The spectrum is that of independent particles, without local fields or spin–orbit coupling. The free electrons' damping isn't calculated, but taken as 0.1 eV. The transitions between bands are smeared by 0.1 eV, and their lifetimes, which would smooth peaks and dips, are left out.", "A reflectance is a flat surface's at normal incidence, and the colour is that of its mirror reflection in daylight. They and ε are means over polarisations. The film is free-standing and has that mean ε, and the sunlight is AM1.5G. The sphere is far smaller than the wavelength, and a value for a range is a mean over photon energy.", "The lowest plasmon is taken as the first energy at which ε₁ rises through zero with an ε₂ under 2, or under 5 if that zero is sharp. The strongest peak of energy loss can lie far higher."], "caution": "The crystal's structure or ground state is in some doubt; see the notes after the results.", "structure": {"cell": {"a": 5.765, "c": 29.715}, "sites": [["Cs", "2a", 0, 0, 0], ["Cs", "4e", 0, 0, 0.1792], ["Au", "4e", 0, 0, 0.4039], ["I", "2b", 0, 0, 0.5], ["I", "4e", 0, 0, 0.3073], ["I", "8g", 0, 0.5, 0.0917]], "relaxed_in": "r²SCAN+rVV10", "starting_structure": "a calculated one from the Alexandria database"}, "values": {"unscreened_plasma_energy_of_free_electrons_eV": 2.63, "least_unscreened_plasma_energy_over_polarisations_eV": 0.25, "polarisation_of_plasmon_and_onset": "across c", "lowest_plasmon_eV": 1.29, "interband_onset_eV": null, "width_of_clear_window_above_plasmon_eV": 0.05, "reflectance_percent": {"450 nm": 11, "550 nm": 16, "633 nm": 26, "650 nm": 28}, "permittivity_at_633_nm": {"ε1": 0.65, "ε2": 3.6}, "interband_ε2": {"0.5 eV": 4.5, "0.75 eV": 2.9, "1 eV": 3.4, "1.25 eV": 5.3, "1.5 eV": 5.7, "2 eV": 3.4, "3 eV": 1.8, "5 eV": 1.8}, "colour_CIELAB": {"L*": 49, "a*": 12, "b*": 14, "C*": 18}, "sunlight_absorbed_by_an_opaque_piece_percent": 68, "daylight_through_a_10_nm_film_percent": 75, "width_of_hyperbolic_range_eV": 0.89, "absorption_of_a_small_sphere_in_water_um2_per_um3": {"400 to 700 nm": 20, "700 to 1350 nm": 18}, "mean_interband_ε2_from_800_to_2500_nm": 4.1}, "ground_state": {"method": "r²SCAN+rVV10", "program": "dft", "energy_above_hull_meV_per_atom": 41, "magnetic_order": "none"}, "notes_on_the_results": {"notes": ["The free electrons' plasma energy is 2.63 eV (3.2 across c and 0.2 along c). The plasmon is given for light polarised across c, where the crystal conducts best. With the transitions between bands, the lowest plasmon lies at 1.29 eV, where that polarisation's ε₁ rises through zero and ε₂, with the free electrons' part, is 1.3. By axis, the lowest plasmons are: 1.29 eV across c and 2.21 eV along c.", "Up to 8 eV, the mean ε₂ of the transitions between bands has local peaks of 6.9 at 1.6 eV, 2.3 at 3.8 eV and 5.4 at 7.2 eV. For light polarised across c, the ε₂ of the transitions between bands is already over 1 at 0.3 eV, the lowest energy that is looked at, so no onset is given. But it falls under 1 higher up. Counting only energies below 5 eV, it stays there longest from 0.89 eV, and that stretch ends at 1.35 eV. It stays under 1 from the plasmon up to 1.35 eV, which is a clear window of 0.05 eV, less than the transitions are smeared by.", "At 633 nm, by axis, ε is 1.8 + 3.5i across c and −1.7 + 3.7i along c. Depending on the polarisation, it reflects 19% across c and 40% along c, a contrast of 21 points.", "Between 0.5 and 5 eV, a small sphere of it in water absorbs with its most prominent peak at 1.10 eV, where its cross-section for each volume is 64 μm² per μm³ and ε is −3.4 + 1.2i for the polarisation that absorbs most. The sphere's plasmon needs ε₁ near −3.5 and a small ε₂.", "From 0.3 eV, the lowest energy that is looked at, to 1.19 eV the crystal is hyperbolic: ε₁ is negative for one polarisation and positive for another, and in both larger in size than ε₂. The loss matters least at 0.65 eV, where ε is −21 + 5.7i across c and 15 + 4.0i along c. Its upper end is set by the positive ε₁, and just beyond it ε is 13 + 13i along c.", "The remaining notes are on the crystal's structure and ground state.", "In our runs, under 1% of the halogen-rich crystals that began from a measured structure were metals without moments. So the real crystal may distort, split its valences or take moments, and have a gap, though HSE06 seldom opened one in such a metal's own structure."]}, "run_times": {"this_property": ["r²SCAN+rVV10 single point with independent-particle optics (12 atoms, 128 k-points, 64-point k-mesh for the optics, 222 bands, k·p interpolation between the k-points): 2.1 min on 4 vCPUs (Intel Xeon)."]}}